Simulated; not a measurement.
{"formula": "Ba3Ga2NbO9", "space_group": "P-3m1", "property": "magnetic ordering temperature, exchange couplings and magnons", "method": {"name": "r²SCAN linear response, with a classical Monte Carlo", "program": "The DFT code and UppASD 6.0.2"}, "notes": ["These values belong to the calculated collinear order, which may well not be the real one, and another order would have others.", "The spins are turned slightly, with all the electrons free to relax, and the energy is mapped on E = −Σ J e·e over pairs of unit vectors, so a positive J favours parallel spins.", "The Curie–Weiss temperature is much rougher than an ordering temperature, and can have the wrong sign where couplings compete.", "A coupling's neighbours are the number of such pairs that an atom of its first site has, on average.", "An element's sites are numbered as they come in the structure.", "The remaining notes are on the crystal's structure and ground state.", "r²SCAN can give a metal moments that are too large, or that the real one lacks, and can choose the wrong order."], "caution": "Some of these results are doubtful; see the notes after them.", "values": {"curie_temperature_K": 178, "mean_field_temperature_K": 318, "curie_weiss_temperature_K": 318, "model_keeps_the_order": true, "magnon_bandwidth_meV": 837, "spin_wave_stiffness_meV_Å2": 624, "exchange_stiffness_pJ_per_m": 1.3, "mean_spins_with_what_they_induce_μB": {"O1": 0.33}, "chief_couplings": [{"pair": "O1–O1", "distance_Å": 2.84, "neighbours": 4, "J_meV": 17.5}, {"pair": "O1–O1", "distance_Å": 4.91, "neighbours": 4, "J_meV": -4.3}, {"pair": "O1–O1", "distance_Å": 5.67, "neighbours": 4, "J_meV": 6.6}, {"pair": "O1–O1", "distance_Å": 5.67, "neighbours": 2, "J_meV": 1.7}, {"pair": "O1–O1", "distance_Å": 7.5, "neighbours": 8, "J_meV": -0.8}, {"pair": "O1–O1", "distance_Å": 8.51, "neighbours": 4, "J_meV": 1.8}, {"pair": "O1–O1", "distance_Å": 8.57, "neighbours": 4, "J_meV": 0.15}, {"pair": "O1–O1", "distance_Å": 8.57, "neighbours": 4, "J_meV": 0.01}]}, "structure": {"cell": {"a": 5.671, "c": 7.026}, "sites": [["Ba", "1a", 0, 0, 0], ["Ba", "2d", "1/3", "2/3", 0.3268], ["Ga", "2d", "1/3", "2/3", 0.8298], ["Nb", "1b", 0, 0, 0.5], ["O", "3e", 0.5, 0, 0], ["O", "6i", 0.1658, 0.8342, 0.6645]], "relaxed_in": "r²SCAN", "starting_structure": "a calculated one from the Alexandria database"}, "ground_state": {"method": "r²SCAN", "program": "dft", "energy_above_hull_meV_per_atom": 68, "magnetic_order": "ferromagnetic", "kind_of_order_is_decided_in_this_method": false}, "notes_on_the_results": {"notes": ["No d or f shell in it has a moment of over 0.25 μB, so the model takes the atoms with the largest moments for its spins. Such moments needn't act as rigid spins, so its temperatures may be far off.", "An oxide or a halide without a gap is often a false metal, whose couplings can be far from the real crystal's.", "In this calculation it is a metal.", "All of one atom's couplings add up to: O1 +82.3 meV. The model fades them out between 12 and 24 Å, and each sum is of the faded ones, though the chief couplings are given whole.", "In the model this order is stable against every small turn, so no spiral, canting or other order lies lower.", "In one direction its order has next to no stiffness, since its layers or chains are hardly coupled or since couplings cancel, and a lone layer or chain of such spins never quite orders. So the Monte Carlo's figure is only an estimate: the temperature at which the order spreads across the finite sample that was simulated, or across one of its layers. Whether and where the real crystal orders would depend on its anisotropy and on quantum fluctuations, which are left out.", "The magnons are from linear spin-wave theory without anisotropy. Their stiffness is the geometric mean of three principal values that run from 95 to 1600 meV Å². The higher magnons would be broadened by the electrons' spin flips. The model holds these small moments at a fixed size, so its magnons may be far off.", "The response is on a k-mesh of 525 points, with a smearing of 0.1 eV.", "Moments this small change their size as they turn, which the model leaves out, so the temperatures may be wrong by a factor of two or more.", "A metal's distant couplings converge slowly. In our test on 142 metals of up to 16 atoms, by the force theorem, a k-mesh 1.5 times as fine, with the couplings faded out by 36 Å, changed the mean-field temperature by a median 1%. It changed those stiffnesses and magnon speeds that we would give as values by a median 3%, and one in ten by over 14%, and it reversed the order's stability against small turns in 9 of the metals.", "The remaining notes are on the crystal's structure and ground state.", "The magnetic order is undecided, since the lowest states are too close to rank with confidence.", "The ground state's Fermi level lies about 0.3 eV below a gap of about 3.5 eV, with 1 hole between them for every 15 atoms. The crystal's carriers and moments are those of holes in its anions' p bands. A functional without exact exchange spreads such holes too far, and so can a hybrid on the same symmetric structure. A real crystal would probably trap them, on single anions or in bonds between two, and not be a magnetic metal."]}, "run_times": {"this_property": ["r²SCAN single point (15 atoms, 100 k-points, spin-polarised, light settings): 14 s on 4 vCPUs (Intel Xeon).", "r²SCAN single point with exchange couplings (15 atoms, 525 k-points, spin-polarised): 5.1 min on 8 vCPUs (Intel Xeon).", "UppASD, classical Heisenberg Monte Carlo temperature scan with the model's ground state and spin waves (3 spins and 1,329 couplings per cell, supercells of some thousands of spins): 7.6 min on 2 vCPUs (AMD EPYC).", "Together these used 57 vCPU-minutes."]}}